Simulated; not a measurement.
{"formula": "Sc4FePt3", "space_group": "P4/mmm", "property": "relaxed structure and formation energy", "method": {"name": "r²SCAN", "program": "our DFT code", "known_error": "On magnetic metals in our tests, it missed measured formation enthalpies by 0.08 eV per atom and volumes by 2% on average. Its competing phases and elements may have used any of our builds. Put on one zero, their energies agreed within 0.13 meV per atom in nine of ten, but about one magnetic run in fifty ended in another state."}, "notes": ["A learned potential took the relaxation's first steps, and DFT finished it. No distortion of lower symmetry was looked for, except any that an order of spins or orbitals brings, so the crystal may be unstable against one.", "The values with spin–orbit coupling rest on a further run, with no atom moved and the spins started along c. All the others leave it out. In our tests on six compounds, our DFT code and VASP differed by 0.01 eV per atom on average in the coupling's effect on the formation energy.", "The hull is built from a list of measured and predicted phases of these elements, in the same method. Most of those were relaxed by a learned potential and then loosely by DFT, which in a few left the potential's cell as it was.", "In our tests the cohesive energies of 22 transition metals missed by 0.4 eV per atom on average, and a compound carries its elements' errors in proportion.", "The states at the Fermi level are averaged over about 0.1 eV.", "A label such as Sc1 counts that element's sites, in the structure's order.", "The formation energy is relative to hcp Sc (ferromagnetic in r²SCAN, unlike the real metal; the moments lower that metal by about 40 meV per Sc atom), ferromagnetic bcc Fe and fcc Pt.", "Our list of phases has no other structure of this formula, so none was compared.", "r²SCAN puts the magnetic metals Cr, Fe and Co too low in energy beside many of their compounds, so one that has been made can seem unstable, most of all where that element is among its competing phases. In our tests, the formation energies of CoSb, Co₂P, Zr₂Co, HfCo₂, FeGe, FeSi and Cr₃Si lay about 0.1 to 0.2 eV per atom above measured ones, but those of Pt's alloys with Cr or Fe (CrPt₃, FePt, FePt₃ and Fe₃Pt) lay about as far below.", "r²SCAN can give a metal moments that are too large, or that the real one lacks, and can choose the wrong order."], "structure": {"cell": {"a": 3.292, "c": 12.83}, "sites": [["Sc", "2g", 0, 0, 0.1213], ["Sc", "2g", 0, 0, 0.3734], ["Fe", "1c", 0.5, 0.5, 0], ["Pt", "1d", 0.5, 0.5, 0.5], ["Pt", "2h", 0.5, 0.5, 0.2514]], "relaxed_in": "r²SCAN", "before_relaxation": {"source": "a guess, made by putting other elements into a known structure and scaling its cell", "space_group": "P4/mmm", "cell": {"a": 3.221, "c": 13.156}, "sites": [["Sc", "2g", 0, 0, 0.1175], ["Sc", "2g", 0, 0, 0.3715], ["Fe", "1c", 0.5, 0.5, 0], ["Pt", "1d", 0.5, 0.5, 0.5], ["Pt", "2h", 0.5, 0.5, 0.247]]}}, "values": {"formation_energy_eV_per_atom": -0.975, "energy_above_hull_meV_per_atom": 78, "cohesive_energy_eV_per_atom": 5.7, "band_gap_eV": 0.0, "states_at_fermi_level_per_eV_per_atom": 0.68, "unenhanced_sommerfeld_coefficient_mJ_per_K2_per_mol_of_atoms": 1.61, "density_g_per_cm3": 9.8, "volume_Å3_per_atom": 17.38, "magnetic_order": "ferromagnetic", "kind_of_order_is_decided_in_this_method": true, "net_moment_μB_per_formula_unit": 1.3, "formation_energy_with_spin_orbit_eV_per_atom": -0.957, "band_gap_with_spin_orbit_eV": 0.0, "states_at_fermi_level_with_spin_orbit_per_eV_per_atom": 0.7, "dimensions_of_bonding": 3, "is_polar": false, "nearest_neighbours_Å": {"Sc–Fe": 2.8, "Sc–Pt": 2.81}, "neighbours": {"Sc1": "4 Fe at 2.80 Å, 4 Pt at 2.86 Å and 6 Sc (1 at 3.11, 1 at 3.23 and 4 at 3.29 Å)", "Sc2": "8 Pt (4 at 2.81 and 4 at 2.84 Å) and 6 Sc (1 at 3.23, 1 at 3.25 and 4 at 3.29 Å)", "Fe": "8 Sc at 2.80 Å, 2 Pt at 3.23 Å and 4 Fe at 3.29 Å", "Pt1": "8 Sc at 2.84 Å and 6 Pt (2 at 3.19 and 4 at 3.29 Å)", "Pt2": "8 Sc (4 at 2.81 and 4 at 2.86 Å), 5 Pt (1 at 3.19 and 4 at 3.29 Å) and 1 Fe at 3.23 Å"}, "lowest_mixture_of_other_formulas": [{"formula": "Sc3Pt2", "space_group": "P-3m1", "share_of_atoms": 0.462, "formation_energy_eV_per_atom": -1.157, "structure_is_from": "OQMD"}, {"formula": "ScPt", "space_group": "Cmcm", "share_of_atoms": 0.38, "formation_energy_eV_per_atom": -1.32, "structure_is_from": "OQMD"}, {"formula": "Sc6Fe23", "space_group": "Fm-3m", "share_of_atoms": 0.158, "formation_energy_eV_per_atom": -0.105, "structure_is_by_analogy": true}], "energy_above_that_mixture_meV_per_atom": 78}, "notes_on_the_results": {"notes": ["The ScPt in the mixture lies 15 meV per atom below a measured form, which is in space group Pm-3m (COD 1523662)."]}, "run_times": {"relaxation_and_ground_state": ["The learned potential PET-OMat, first guess at the structure, which DFT may not use (8 atoms): 12 s on 4 vCPUs (AMD EPYC).", "Our DFT code, r²SCAN single point, 12 runs: from 11 s (8 atoms, 256 k-points, light settings) to 42 s (8 atoms, 676 k-points, spin-polarised) on 4 vCPUs (AMD EPYC), summing to 4.3 min.", "Our DFT code, r²SCAN single point, 7 runs (spin-polarised): from 14 s (8 atoms, 968 k-points) to 76 s (32 atoms, 242 k-points) on 16 vCPUs (AMD EPYC), summing to 4.4 min.", "Our DFT code, r²SCAN relaxation, 5 runs (spin-polarised): from 11 s (8 atoms, 256 k-points, 6 steps) to 4.5 min (32 atoms, 242 k-points, 9 steps) on 16 vCPUs (AMD EPYC), summing to 6.0 min.", "Our DFT code, r²SCAN relaxation (8 atoms, 256 k-points, 6 steps): 21 s on 4 vCPUs (AMD EPYC).", "Our DFT code, r²SCAN single point, 2 runs (16 atoms, 128 k-points, spin-polarised, light settings): 21 to 63 s each on 16 vCPUs (AMD EPYC).", "Our DFT code, r²SCAN single point, 2 runs (16 atoms, spin-polarised, light settings): 37 s (100 k-points) and 62 s (98 k-points) on 4 vCPUs (AMD EPYC).", "Our DFT code, r²SCAN single point with band energies (8 atoms, 968 k-points, bands at 169 k-points, spin-polarised): 21 s on 16 vCPUs (AMD EPYC).", "Our DFT code, r²SCAN single point with density of states (8 atoms, 243 k-points, 1,944-point k-mesh for the density of states, spin-polarised): 15 s on 16 vCPUs (AMD EPYC).", "Our DFT code, r²SCAN+SOC single point with density of states (8 atoms, 243 k-points, 1,944-point k-mesh for the density of states): 44 s on 16 vCPUs (AMD EPYC).", "Together these used 3.9 vCPU-hours."]}}